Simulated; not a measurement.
{"formula": "SrZnAsH", "space_group": "P3m1", "property": "relaxed structure and formation energy", "method": {"name": "r²SCAN", "program": "dft", "known_error": "On compounds other than oxides and halides in our tests, it missed measured formation enthalpies by 0.06 eV per atom and volumes by 1.6% on average. Its competing phases and elements may have used any of our builds. Put on one zero, their energies agreed within 0.13 meV per atom in nine of ten, but about one magnetic run in fifty ended in another state."}, "notes": ["A learned potential took the relaxation's first steps, and DFT finished it. No distortion of lower symmetry was looked for, except any that an order of spins or orbitals brings, so the crystal may be unstable against one.", "The hull is built from a list of measured and predicted phases of these elements, in the same method. Most of those were relaxed by a learned potential and then loosely by DFT, which in a few left the potential's cell as it was.", "The formation energy leaves out zero-point energy, which matters with so much hydrogen.", "The formation energy is relative to fcc Sr (ferromagnetic in r²SCAN, unlike the real metal; the moments lower that metal by about 8 meV per Sr atom), hcp Zn, black As (not its usual form) and H₂ molecules.", "Our list of phases has no other structure of this formula, so none was compared.", "The gap in r²SCAN is typically 20 to 30% too narrow, by our tests."], "values": {"formation_energy_eV_per_atom": -0.85, "energy_above_hull_meV_per_atom": 0, "cohesive_energy_eV_per_atom": 2.97, "band_gap_eV": 1.66, "gap_is_direct": true, "least_direct_gap_eV": 1.66, "density_g_per_cm3": 5.12, "volume_Å3_per_atom": 18.55, "magnetic_order": "none", "dimensions_of_bonding": 3, "is_polar": true, "nearest_neighbours_Å": {"Zn–H": 1.71, "Sr–H": 2.47, "Zn–As": 2.49}, "neighbours": {"Sr": "3 H at 2.47 Å and 3 As at 3.23 Å [3 more As at 3.64 Å]", "Zn": "1 H at 1.71 Å and 3 As at 2.49 Å [ZnHAs₃ tetrahedron, angles 103 to 115°]", "As": "3 Zn at 2.49 Å and 3 Sr at 3.23 Å", "H": "1 Zn at 1.71 Å and 3 Sr at 2.47 Å"}, "shortest_distances_of_other_pairs_Å": {"Sr–Zn": 3.25}, "lowest_mixture_of_other_formulas": [{"formula": "SrZnH4", "space_group": "Pnma", "share_of_atoms": 0.375, "formation_energy_eV_per_atom": -0.417, "structure_is_by_analogy": true}, {"formula": "Sr2ZnAs2", "space_group": "Ibam", "share_of_atoms": 0.312, "formation_energy_eV_per_atom": -1.153, "structure_is_by_analogy": true}, {"formula": "SrZn2As2", "space_group": "P-3m1", "share_of_atoms": 0.312, "formation_energy_eV_per_atom": -0.815, "structure_is_from": "the Materials Project"}], "energy_above_that_mixture_meV_per_atom": -79}, "structure": {"cell": {"a": 4.209, "c": 4.834}, "sites": [["Sr", "1a", 0, 0, 0], ["Zn", "1b", "1/3", "2/3", 0.4469], ["As", "1c", "2/3", "1/3", 0.5597], ["H", "1b", "1/3", "2/3", 0.0929]], "relaxed_in": "r²SCAN", "before_relaxation": {"source": "a calculated one from the Alexandria database", "space_group": "P3m1", "cell": {"a": 4.243, "c": 4.855}, "sites": [["Sr", "1a", 0, 0, 0], ["Zn", "1b", "1/3", "2/3", 0.4467], ["As", "1c", "2/3", "1/3", 0.5621], ["H", "1b", "1/3", "2/3", 0.0889]]}}, "notes_on_the_results": {"notes": ["Through its 3 As and 3 H, Sr shares edges with 6 Sr and 3 Zn, and corners with 6 Zn. Through its 3 As and 1 H, Zn shares edges with 3 Sr, and corners with 6 Sr and 6 Zn (Zn–As–Zn 115°).", "The relaxed crystal is itself among the listed phases, one from Alexandria.", "No moments survive from a start with parallel spins.", "The band gap is direct, at A. The conduction bands are as low at Γ, to within 0.01 eV."]}, "run_times": {"relaxation_and_ground_state": ["The learned potential PET-MAD, first guess at the structure, which DFT may not use (4 atoms): 10 s on 4 vCPUs (AMD EPYC).", "r²SCAN single point, 2 runs (4 atoms): 6 s (486 k-points) and 10 s (144 k-points, spin-polarised) on 4 vCPUs (Intel Xeon).", "r²SCAN relaxation (4 atoms, 144 k-points, 5 steps): 11 s on 4 vCPUs (Intel Xeon).", "r²SCAN single point with band energies, 3 runs (4 atoms, 144 k-points): from 4 s (bands at 9 k-points) to 14 s (bands at 125 k-points) on 4 vCPUs (Intel Xeon), summing to 24 s.", "Together these used 4.1 vCPU-minutes."]}}